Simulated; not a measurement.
{"formula": "C9H14CdN3NaO10", "space_group": "P-1", "property": "effective masses", "method": {"name": "r²SCAN+rVV10 without spin–orbit coupling or phonons, as the bare bands' conductivity masses, averaged over each edge's carriers at 300 K", "program": "The DFT code and BoltzTraP2 26.3.1"}, "notes": ["A carrier's mass is the harmonic mean over directions.", "The distance to the next band is the least at one k-point, among the states within 0.1 eV of the edge.", "A density-of-states mass gives the effective density of states at 300 K, and can lie under the conductivity mass where a band isn't parabolic.", "Values are capped at 50 mₑ. A heavier mass is only rough, and the interpolation's noise can make it far too light.", "Coordinates of k are in the reciprocal axes of the conventional cell.", "The remaining notes are on the crystal's structure and ground state.", "The gap in r²SCAN+rVV10 is typically 20 to 30% too narrow, by our tests."], "caution": "Some of these results are doubtful; see the notes after them.", "values": {"electron_mass_mₑ": 13, "electron_masses_by_direction_mₑ": {"at 2° from a": 4.9, "at 8° from the normal to the ac plane": 45, "at 8° from c": "over 50"}, "electron_density_of_states_mass_mₑ": 9.9, "effective_density_of_conduction_states_at_300_K_per_cm3": 7.8e+20, "conduction_bottom_at": "near k = (−0.47, 0.27, 0.39)", "distance_to_the_next_conduction_band_eV": 0.01, "hole_mass_mₑ": 19, "hole_masses_by_direction_mₑ": {"at 17° from [111]": 12, "at 7° from [1−10]": 17, "at 19° from [11−1]": "over 50"}, "hole_density_of_states_mass_mₑ": 13, "effective_density_of_valence_states_at_300_K_per_cm3": 1.2e+21, "valence_top_at": "Γ", "distance_to_the_next_valence_band_eV": 0.0}, "structure": {"cell": {"a": 7.923, "b": 9.568, "c": 9.769, "alpha": 94.92, "beta": 90.77, "gamma": 110.62}, "sites": [["Na", "2i", 0.0326, 0.3131, 0.1781], ["Cd", "2i", 0.5017, 0.6816, 0.7356], ["C", "2i", 0.0053, 0.6564, 0.3608], ["C", "2i", 0.0187, 0.2007, 0.578], ["C", "2i", 0.1743, 0.4635, 0.6821], ["C", "2i", 0.2212, 0.9399, 0.5919], ["C", "2i", 0.2293, 0.0213, 0.361], ["C", "2i", 0.3349, 0.1792, 0.849], ["C", "2i", 0.397, 0.2248, -0.0025], ["C", "2i", 0.4418, 0.0979, 0.7688], ["C", "2i", 0.4559, 0.1658, 0.53], ["O", "2i", 0.1498, 0.8527, 0.6761], ["O", "2i", 0.1574, 0.808, 0.0136], ["O", "2i", 0.1573, 0.0016, 0.2447], ["O", "2i", 0.1844, 0.5718, 0.7681], ["O", "2i", 0.219, 0.5502, 0.1043], ["O", "2i", 0.2779, 0.4217, 0.3488], ["O", "2i", 0.3152, 0.4526, 0.6279], ["O", "2i", 0.3389, 0.3174, 0.0639], ["O", "2i", 0.4073, 0.7249, 0.4362], ["O", "2i", 0.4985, 0.8284, 0.9458], ["N", "2i", 0.1517, 0.9222, 0.4585], ["N", "2i", 0.3745, 0.0642, 0.6246], ["N", "2i", 0.3817, 0.1386, 0.4002], ["H", "2i", 0.0732, 0.6137, 0.4364], ["H", "2i", 0.0906, 0.1614, 0.6521], ["H", "2i", 0.0907, 0.676, 0.2727], ["H", "2i", 0.0933, 0.2206, 0.4849], ["H", "2i", 0.1513, 0.8757, 0.0922], ["H", "2i", 0.1855, 0.6223, 0.0566], ["H", "2i", 0.1921, 0.1074, 0.8475], ["H", "2i", 0.2762, 0.5011, 0.0394], ["H", "2i", 0.2853, 0.8395, 0.9937], ["H", "2i", 0.2961, 0.4311, 0.4496], ["H", "2i", 0.3183, 0.5256, 0.3277], ["H", "2i", 0.3423, 0.2803, 0.8013], ["H", "2i", 0.4305, -0.0066, 0.8104], ["H", "2i", 0.4168, 0.8307, 0.2308]], "relaxed_in": "r²SCAN+rVV10", "starting_structure": "a measured one from the Crystallography Open Database"}, "ground_state": {"method": "r²SCAN+rVV10", "program": "dft", "energy_above_hull_meV_per_atom": 99, "magnetic_order": "none"}, "notes_on_the_results": {"notes": ["Electrons, whose edge lies at a point near k = (−0.47, 0.27, 0.39): 4.91 mₑ at 2° from a, 44.9 at 8° from the normal to the ac plane and 72 at 8° from c, with a harmonic mean of 12.5. Their density-of-states mass, with all bands and valleys, is 9.91 mₑ. At the edge's own wavevector, the next band lies 0.10 eV higher. Among the states within 0.1 eV of the edge, that vertical distance falls to about 0.01 eV.", "Holes, whose edge lies at Γ: 11.7 mₑ at 17° from [111], 17.0 at 7° from [1−10] and 57 at 19° from [11−1], with a harmonic mean of 18.5. Their density-of-states mass, with all bands and valleys, is 13.3 mₑ. At the edge's own wavevector, the next band lies 0.12 eV lower. Among the states within 0.1 eV of the edge, that vertical distance falls to zero.", "HSE06 puts the valence top at zone-boundary point k = (0, 0, 0.5), so the holes' masses may differ from these.", "The remaining notes are on the crystal's structure and ground state.", "Its volume ends 5% smaller than in the measured structure from which it began."], "on_the_method": {"known_error": "We have no test on bands as narrow as its electrons' and holes', whose masses depend strongly on the functional, and whose real carriers often hop as small polarons."}}, "run_times": {"this_property": ["r²SCAN+rVV10 single point with band energies, 6 runs (76 atoms, 18 k-points): from 12 s (bands at 1 k-point) to 2.0 min (bands at 320 k-points) on 16 vCPUs (AMD EPYC), summing to 7.0 min.", "BoltzTraP2, band interpolation and Boltzmann transport (76 atoms, 15 bands, 464 irreducible k-points): 9 s on 4 vCPUs (AMD EPYC).", "Together these used 1.9 vCPU-hours."]}}